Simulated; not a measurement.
{"formula": "TiMnIrAl", "space_group": "I-4m2", "property": "orbital make-up of the electronic states", "method": {"name": "r²SCAN, with Löwdin's projections of the states", "program": "our DFT code", "known_error": "In our tests on 61 crystals, our DFT code and VASP agreed within 0.05 eV on a centre and 1 point on a share nine times in ten, but another choice of orbitals often changes a share by 10 to 60% of itself, and typically moves a centre by 0.1 eV, or by 0.3 for an early metal's d and 0.7 for a metal's p."}, "notes": ["Our DFT code projects the states on free atoms' orbitals, made orthogonal by Löwdin's method, and our own script averages over energy, so counts and shares are approximate.", "A shell's centre is the mean energy of the middle 80% of its filled states, over all its element's atoms, and its marks are the means around their 10% and 90% points. Its count includes its share of the bonds, so a formally empty shell has one too.", "Energies are from the valence-band top, and states are counted down to −12 eV, or −17 for Ti 3d and Al 3p. A shell may have gaps between its marks, so its centre is a mean and needn't be a level. Weight in a distant band can pull a mark far out, and the centre too.", "The shares of the highest filled and the lowest empty state are means over any states that are degenerate with them. Those within 0.3 eV can differ, since a flatter band nearby can outweigh that state.", "The rest of the states lies in shells that aren't named, such as most elements' outer s, or in no orbital, as between the atoms. Most metals' empty p shells aren't projected on, so their neighbours' counts and shares take in part of that weight.", "These states are calculated without spin–orbit coupling, which would split Ir 5d.", "The remaining notes are on the crystal's structure and ground state.", "r²SCAN can choose the wrong magnetic order, or give one to a crystal that really has none."], "caution": "The crystal's structure or ground state is in some doubt; see the notes after the results.", "values": {"filled_shells": {"Ti 3d": {"electrons_per_atom": 2.9, "centre_eV": -2.43, "lower_mark_eV": -5.3, "upper_mark_eV": -0.4}, "Mn 3d": {"electrons_per_atom": 5.7, "centre_eV": -2.99, "lower_mark_eV": -4.7, "upper_mark_eV": -0.8}, "Ir 5d": {"electrons_per_atom": 8.0, "centre_eV": -3.57, "lower_mark_eV": -5.2, "upper_mark_eV": -2.0}, "Al 3p": {"electrons_per_atom": 2.7, "centre_eV": -3.69, "lower_mark_eV": -6.3, "upper_mark_eV": -0.9}}, "shares_within_0.3_eV_of_the_valence_band_top_percent": {"Ti 3d": 34, "Mn 3d": 33, "Ir 5d": 14, "Al 3p": 12, "the rest": 7}, "shares_within_0.3_eV_of_the_conduction_band_bottom_percent": {"Mn 3d": 44, "Ti 3d": 35, "Ir 5d": 9, "Al 3p": 4, "the rest": 8}, "shares_of_the_highest_filled_state_percent": {"Mn 3d": 39, "Ti 3d": 36, "Ir 5d": 10, "Al 3p": 9, "the rest": 7}, "shares_of_the_lowest_empty_state_percent": {"Ti 3d": 44, "Mn 3d": 37, "Ir 5d": 5, "Al 3p": 3, "the rest": 10}}, "structure": {"cell": {"a": 4.419, "c": 5.902}, "sites": [["Ti", "2a", 0, 0, 0], ["Mn", "2c", 0, 0.5, 0.25], ["Ir", "2d", 0, 0.5, 0.75], ["Al", "2b", 0, 0, 0.5]], "relaxed_in": "r²SCAN", "starting_structure": "a calculated one from the Open Quantum Materials Database"}, "ground_state": {"method": "r²SCAN", "program": "our DFT code", "energy_above_hull_meV_per_atom": 0, "magnetic_order": "antiferromagnetic"}, "notes_on_the_results": {"notes": ["The remaining notes are on the crystal's structure and ground state.", "The crystal's relaxation began in space group F-43m with 4 atoms in the primitive cell, and didn't keep that symmetry.", "Calculated moments can open a gap as narrow as this crystal's in one that is really a metal, as r²SCAN's do in TaSe₂, though a real gap may also be wider."]}, "run_times": {"this_property": ["Our DFT code, r²SCAN single point with density of states (16 atoms, 6×6×6 k-mesh, 10×10×10 k-mesh for the density of states, spin-polarised): 49 s on 16 vCPUs (AMD EPYC)."]}}